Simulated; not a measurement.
{"formula": "BaPa2N4", "space_group": "Fd-3m", "property": "effective masses", "method": {"name": "r²SCAN without spin–orbit coupling or phonons, as the bare bands' conductivity masses, averaged over each edge's carriers at 300 K", "program": "The DFT code and BoltzTraP2 26.3.1", "known_error": "We have no test on f bands, whose masses depend strongly on the functional."}, "notes": ["The distance to the next band is the least at one k-point, among the states within 0.1 eV of the edge.", "In reality an actinide's 5f bands are much changed by spin–orbit coupling and by correlation, which are left out, so the figures for any edge that is made of them are only a rough guide.", "The remaining notes are on the crystal's structure and ground state.", "Few compounds of Pa have been made, so a missing competing phase is likelier than usual.", "The gap in r²SCAN is typically 20 to 30% too narrow, by our tests.", "With spin–orbit coupling a gap in r²SCAN is usually too narrow, so it needn't be nearer the real one than the gap without."], "structure": {"origin_choice": 2, "cell": {"a": 10.177}, "sites": [["Ba", "8a", 0.125, 0.125, 0.125], ["Pa", "16d", 0.5, 0.5, 0.5], ["N", "32e", 0.276, 0.276, 0.276]], "relaxed_in": "r²SCAN", "starting_structure": "a calculated one from the Open Quantum Materials Database"}, "values": {"electron_mass_mₑ": 1.5, "electron_density_of_states_mass_mₑ": 2.2, "effective_density_of_conduction_states_at_300_K_per_cm3": 8.3e+19, "conduction_bottom_at": "Γ", "distance_to_the_next_conduction_band_eV": 0.0, "hole_mass_mₑ": 1.6, "hole_density_of_states_mass_mₑ": 3.1, "effective_density_of_valence_states_at_300_K_per_cm3": 1.4e+20, "valence_top_at": "Γ", "distance_to_the_next_valence_band_eV": 0.0}, "ground_state": {"method": "r²SCAN", "program": "dft", "energy_above_hull_meV_per_atom": 0, "magnetic_order": "none"}, "notes_on_the_results": {"notes": ["Two bands meet at the conduction bottom, to within 5 meV.", "Three bands meet at the valence top, to within 5 meV."]}, "run_times": {"this_property": ["r²SCAN single point with band energies, 2 runs (14 atoms, 4×4×4 k-mesh): 15 s (bands at 10 k-points) and 16 s (bands at 16 k-points) on 4 vCPUs (Intel Xeon).", "r²SCAN single point with band energies, 4 runs (14 atoms, 4×4×4 k-mesh): from 6 s (bands at 78 k-points) to 15 s (bands at 320 k-points) on 16 vCPUs (AMD EPYC), summing to 40 s.", "BoltzTraP2, band interpolation and Boltzmann transport (14 atoms, 18 bands, 158 irreducible k-points): 15 s on 4 vCPUs (AMD EPYC).", "Together these used 14 vCPU-minutes."]}}